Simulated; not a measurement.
{"formula": "Sc4MgO", "space_group": "C2/c", "property": "vacancy", "of": {"defect": "O vacancy", "charge": 0}, "method": {"name": "r²SCAN supercell, relaxed in a fixed cell", "program": "dft", "known_error": "In 25 pure metals the vacancy's energy was 0.3 eV from the measured one on average and up to 1.1 eV off, and O's in twelve oxides 0.8 eV and up to 1.9; no alloy or metallic compound was checked, and of magnetic compounds only two oxides, whose O vacancies were 0.3 and 0.9 eV too high."}, "notes": ["It is in a ferromagnetic supercell of 72 atoms that repeats every 11.7 Å.", "In the compound the chemical potential of O is at most its element's, and wherever it is lower, the vacancy costs less by as much."], "caution": "The crystal's structure or ground state is in some doubt; see the notes after the results.", "structure": {"cell": {"a": 14.339, "b": 5.546, "c": 6.218, "beta": 104.82}, "sites": [["Sc", "8f", 0.1066, 0.0739, 0.9415], ["Sc", "8f", 0.2039, 0.4322, 0.6688], ["Mg", "4e", 0, 0.4179, 0.25], ["O", "4c", 0.25, 0.25, 0]], "relaxed_in": "r²SCAN", "starting_structure": "a calculated one from the Alexandria database"}, "values": {"formation_energy_with_its_atom_put_in_its_element_eV": 6.4, "the_same_with_no_atom_moved_eV": 6.56, "element_as": "O₂ molecules", "change_of_net_moment_muB": -0.8}, "ground_state": {"method": "r²SCAN", "program": "dft", "energy_above_hull_meV_per_atom": 67, "magnetic_order": "ferromagnetic", "kind_of_order_is_decided_in_this_method": false}, "notes_on_the_results": {"notes": ["Relaxing moves the nearest atoms: 6 Sc by 0.07 Å outwards.", "A learned potential (PET-OMat) gave DFT its first guess. It also pushed the atoms around this vacancy to look for other minima, and the lowest that it reached in that way led DFT to a higher form. Also relaxed: the same site from a pushed guess, 0.21 eV higher (its largest move is O's 2.11 Å and its shortest new contact is O–Sc at 1.99 Å). That comparison is only on the relaxation's coarser k-points.", "The remaining notes are on the crystal's structure and ground state.", "The magnetic order is undecided, since the lowest states are too close to rank with confidence. DFT often gives a metal weak moments that the real one lacks, so this one's may not be real."]}, "run_times": {"this_property": ["The learned potential PET-OMat, relaxations of a supercell with a vacancy (71 atoms, 1 defect position): 48 s on 16 vCPUs (AMD EPYC).", "r²SCAN relaxation in a fixed cell, 3 runs (12 k-points, spin-polarised): from 3.4 min (72 atoms, 4 steps) to 8.1 min (71 atoms, 6 steps) on 16 vCPUs, summing to 18 min.", "r²SCAN single point, 4 runs (spin-polarised): from 3.2 min (71 atoms, 12 k-points) to 23 min (71 atoms, 100 k-points) on 16 vCPUs (AMD EPYC), summing to 33 min.", "r²SCAN single point (12 atoms, 72 k-points, spin-polarised): 36 s on 4 vCPUs (AMD EPYC).", "Together these used 14 vCPU-hours.", "Its runs, timed or not, include those on the perfect crystal, but not any shared ones behind its element's energy."]}}